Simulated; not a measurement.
{"material": "amorphous Ge₃₂Si₂₉Te₃₉", "nominal_atomic_percent": {"Ge": 32.0, "Si": 29.0, "Te": 39.0}, "how_its_cells_were_made": "A learned potential (a NEP) cooled 6 melts of about 100 atoms (starting temperature 1200 K) at 0.7 K/ps, under 0.3 GPa, and another, PET-MAD, annealed them. VASP, in r²SCAN+rVV10 without spin, then relaxed each glass's atoms and volume at 0 K. The melts were cooled under a load, which was chosen to bring six trial glasses near their measured densities. So fast a quench leaves more disorder than a real glass has, and the composition may really crystallise or unmix.", "cell": "Number 5 of 6. One cell's values scatter about the glass's.", "atoms_in_the_cell": {"Ge": 32, "Si": 29, "Te": 39}, "structure": {"method": "A learned potential's quench, last relaxed in r²SCAN+rVV10 by our DFT code.", "cubic_cell_side_angstrom": 14.26, "positions_angstrom": {"Ge": [[10.92, 0.08, 9.2], [14.08, 3.11, 9.83], [1.41, 11.49, 3.51], [10.29, 10.77, 9.34], [3.46, 2.28, 7.03], [3.31, 4.23, 10.38], [14.19, 3.87, 5.62], [11.82, 1.57, 12.71], [5.0, 12.78, 2.68], [10.13, 9.26, 2.8], [9.71, 6.86, 11.41], [6.63, 9.05, 1.91], [7.47, 13.66, 10.69], [1.91, 7.38, 12.53], [9.07, 9.83, 6.0], [9.77, 6.2, 0.83], [14.19, 4.59, 1.0], [5.23, 5.39, 14.1], [1.42, 1.52, 3.82], [11.97, 12.17, 4.43], [11.56, 13.75, 11.49], [5.84, 2.82, 7.55], [14.06, 6.65, 11.48], [14.22, 12.28, 5.39], [2.85, 5.88, 3.2], [4.29, 9.12, 4.25], [1.17, 13.72, 2.42], [7.21, 8.42, 9.04], [6.07, 13.74, 12.83], [5.65, 6.5, 8.63], [10.0, 3.13, 12.79], [3.1, 11.59, 13.47]], "Si": [[7.56, 1.11, 7.7], [13.11, 5.1, 13.1], [13.68, 2.94, 12.2], [3.69, 11.42, 4.21], [3.38, 5.87, 5.54], [3.16, 8.14, 2.33], [8.61, 11.57, 10.86], [3.14, 5.25, 12.62], [3.4, 7.46, 8.71], [10.05, 13.06, 5.64], [6.9, 3.89, 11.31], [11.94, 0.98, 0.71], [13.46, 13.45, 1.01], [2.15, 4.3, 6.7], [13.39, 11.72, 7.6], [8.99, 3.15, 10.69], [8.81, 1.09, 9.64], [2.08, 3.94, 0.05], [5.56, 6.16, 6.26], [5.54, 4.25, 9.49], [2.12, 5.51, 8.74], [6.19, 8.23, 5.4], [14.12, 5.5, 9.26], [8.47, 2.56, 0.25], [12.41, 10.3, 10.44], [10.76, 5.33, 13.06], [3.3, 0.65, 5.17], [13.42, 12.33, 11.15], [11.06, 12.41, 7.74]], "Te": [[12.96, 5.87, 7.03], [2.48, 8.22, 6.2], [6.08, 2.35, 13.28], [3.37, 12.62, 6.39], [12.32, 8.52, 12.2], [2.37, 1.85, 9.57], [9.47, 0.49, 1.39], [8.26, 11.92, 4.34], [6.17, 13.39, 8.42], [11.7, 9.63, 5.17], [6.19, 9.98, 7.21], [12.64, 2.85, 2.23], [4.58, 8.16, 0.23], [0.22, 11.85, 13.42], [8.13, 4.45, 1.9], [1.37, 1.71, 13.33], [9.83, 8.37, 8.44], [11.47, 6.95, 2.58], [8.46, 7.6, 4.47], [10.1, 11.99, 12.88], [11.88, 11.65, 1.9], [3.92, 13.07, 11.41], [9.34, 1.26, 5.81], [5.64, 0.7, 4.0], [9.78, 5.09, 9.34], [12.18, 2.23, 8.35], [8.69, 8.57, 0.2], [6.72, 4.11, 5.44], [3.33, 13.78, 0.86], [13.64, 9.36, 8.47], [0.96, 9.37, 1.98], [3.72, 3.7, 2.03], [14.12, 0.61, 5.74], [0.59, 13.08, 9.22], [0.26, 5.79, 3.44], [3.01, 8.97, 10.66], [6.67, 11.63, 1.03], [6.75, 9.89, 11.17], [7.01, 6.26, 12.13]]}}, "density": {"method": "The volume that VASP's r²SCAN+rVV10 gave after the learned potential's quench.", "known_error": "It was about 4% under the measured density in 32 chalcogenide glasses and films.", "g_per_cm3": 4.65}, "thermal_conductivity": {"method": "Calculated by the harmonic theory of Allen and Feldman, in r²SCAN+rVV10 without spin, by our plane-wave PAW DFT code. That relaxed the cell's atoms again at its volume, to 0.003 eV/Å, and found its force constants by perturbation theory, at 300 eV and Γ. They were interpolated to 4×4×4 wavevectors, with the long-ranged forces of the Born charges. A mode's diffusivity sums its couplings to the others by the heat flux, and we gave that sum's delta function a Gaussian's standard deviation of 0.45 meV, which is four spacings of the lower half of the modes. The modes have Bose–Einstein statistics, and the structure is frozen at every temperature. Anharmonicity, the long free paths of sound waves, any electrons' heat and a film's interfaces are left out.", "known_error": "It usually reads low, and it failed its check on changes. For about 35 chalcogenide glasses and films at room temperature, it gave a median of about 0.75 of the measured value, and 0.6 to 1.15 for eight in ten. Most bulk selenides read about 0.7, as did Ge₂Sb₂Te₅, the best-measured film, while one laboratory's films and two Te-rich glasses mostly read high. It followed the changes among bulk Ge–Ga–Se glasses, but among like tellurides it did worse than assuming none. Other temperatures are unchecked, and many such glasses soften or crystallise below 600 K.", "at_300_k_w_per_m_k": 0.162, "along_x_y_and_z_at_300_k_w_per_m_k": [0.164, 0.156, 0.164], "by_temperature_w_per_m_k": {"100 K": 0.144, "150 K": 0.154, "200 K": 0.158, "250 K": 0.16, "300 K": 0.162, "400 K": 0.163, "500 K": 0.163, "600 K": 0.164}}, "dielectric_response": {"method": "Perturbation theory in r²SCAN+rVV10 by our DFT code, on one shifted k-point, with the ions' part from the harmonic modes at Γ. One soft mode can dominate that part in a cell.", "known_error": "These weren't checked against measurements, and defect levels in a quenched cell's gap can inflate them. In 99 chalcogenide cells the electronic constant was a median 6% above that of a method in VASP, and the static one 9%. In this cell, the program warned that the k-points may be too few for this response.", "electronic_dielectric_constant": 14.3, "static_dielectric_constant": 18.7, "mean_born_charges_e": {"Ge": 1.14, "Si": 0.75, "Te": -1.5}}, "run_times": ["r²SCAN+rVV10 relaxation, perturbation theory with a field and Allen–Feldman sums in our DFT code (100 atoms): 840 s on 16 vCPUs (AMD EPYC)."]}